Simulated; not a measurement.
{"material": "amorphous Ti₆₀Ta₄₀ oxide", "nominal_atomic_percent": {"O": 68.75, "Ta": 12.5, "Ti": 18.75}, "how_its_cells_were_made": "The learned potential PET-MAD-S 1.6 cooled 6 melts of about 96 atoms (starting temperature 3900 to 4100 K) at 86 to 90 K/ps, with its pressure corrected to DFT's, to 45% of their starting temperature, and then to 300 K in a few ps. VASP, in r²SCAN+rVV10 without spin, then relaxed each glass's atoms and volume at 0 K. Springs kept the hot anions from pairing. So fast a quench leaves more disorder than a real glass has, and the composition may really crystallise or unmix.", "cells": 6, "density": {"method": "The volume that VASP's r²SCAN+rVV10 gave after the learned potential's quench.", "known_error": "It was 4% from the measured density (root mean square) in 45 oxide glasses and dense films.", "g_per_cm3": 5.65}, "thermal_conductivity": {"method": "Calculated by the harmonic theory of Allen and Feldman, in r²SCAN+rVV10 without spin, by our plane-wave PAW DFT code. That relaxed each cell's atoms again at its volume, to 0.003 eV/Å, and found its force constants by perturbation theory, at 500 eV and Γ. They were interpolated to 4×4×4 wavevectors, with the long-ranged forces of the Born charges. A mode's diffusivity sums its couplings to the others by the heat flux, and we gave that sum's delta function a Gaussian's standard deviation of 1.2 to 1.3 meV, which is four spacings of the lower half of the modes. The modes have Bose–Einstein statistics, and the structure is frozen at every temperature. Anharmonicity, the long free paths of sound waves, any electrons' heat and a film's interfaces are left out.", "known_error": "It usually reads low, and it failed its check on films. For about 55 bulk oxide glasses at room temperature, it gave a median 0.8 of the measured value, and 0.65 to 1.1 for eight in ten. About a quarter of those were measured as diffusivities, which we multiplied by our own heat capacities. For 19 oxide and nitride films the median was 0.8 too, but that range was 0.5 to 1.6, and it predicted the changes between one laboratory's films no better than assuming none. In–Zn and In–Ga–Zn oxides read 0.45 to 0.75, and no oxide of Hf or Zr could be checked. Other temperatures are nearly unchecked, and the cold values can be much lower still, as Si₃N₄'s was at 100 K.", "numerical_tests": "In tests on three to fourteen oxide cells each, other k-points, a higher cutoff or HSE06 moved the value at 300 K by under 2%. Twice the atoms moved Al₂O₃'s by 2%, and SiO₂'s by −1 ± 8%. VASP's force constants, with our own sum, agreed within 3% in two cells.", "cautions": ["Some of these results are doubtful; see the notes after them."], "at_300_k_w_per_m_k": 0.865, "its_standard_error_over_the_cells": 0.02, "by_cell_at_300_k_w_per_m_k": {"1": 0.906, "2": 0.825, "3": 0.797, "4": 0.911, "5": 0.839, "6": 0.912}, "thermal_diffusivity_at_300_k_mm2_per_s": 0.357, "by_temperature_w_per_m_k": {"100 K": 0.406, "150 K": 0.577, "200 K": 0.703, "250 K": 0.796, "300 K": 0.865, "400 K": 0.954, "500 K": 1.01, "600 K": 1.04}, "notes_on_the_results": {"cautions": ["In cells 3 and 5, some interpolated modes away from Γ are imaginary, and are left out."]}}, "minimum_thermal_conductivity": {"method": "Cahill and Pohl's formula, for comparison, with the speeds of sound from Voigt's averages of VASP's r²SCAN+rVV10 elastic constants. For those a learned potential proposed how the ions follow a strain.", "known_error": "For about 75 oxides and nitrides, the value at 300 K was a median 1.0 times the measured one, and 0.7 to 1.6 for eight in ten. Such cells' Young's moduli average about a fifth under the measured ones, so the speeds are probably a tenth low.", "longitudinal_and_transverse_speeds_km_per_s": [4.77, 2.59], "at_300_k_w_per_m_k": 0.93, "at_high_temperature_w_per_m_k": 1.0}, "thermodynamics": {"method": "Our harmonic sums over the same r²SCAN+rVV10 modes of our DFT code, at constant volume.", "known_error": "They weren't checked against measurements. They leave out anharmonicity, expansion, the glass transition and the configurational entropy.", "heat_capacity_j_per_g_k": {"100 K": 0.167, "150 K": 0.259, "200 K": 0.332, "250 K": 0.387, "300 K": 0.428, "400 K": 0.482, "500 K": 0.514, "600 K": 0.534}, "vibrational_entropy_at_300_k_j_per_k_and_mole_of_atoms": 18.6, "zero_point_energy_mev_per_atom": 73.6}, "vibrations": {"method": "Our sums over the same harmonic r²SCAN+rVV10 modes and Allen–Feldman diffusivities of our DFT code, with the cells pooled. A participation ratio is 1 where all atoms share a mode's energy equally.", "known_error": "They weren't checked against measurements. In four cells of various glasses, VASP's wavenumbers agreed within about 5 cm⁻¹ (root mean square). So small a cell describes the lowest band poorly, and overstates a localised mode's participation ratio.", "columns": ["per cent of the modes", "their mean diffusivity in mm²/s", "per cent of the conductivity at 300 K", "their mean participation ratio at Γ", "per cent of the infrared intensity at Γ, by the Born charges of every cell"], "by_wavenumber_per_cm": {"0 to 50": [1.8, 0.859, 5.9, 0.2, 0.1], "50 to 100": [6.4, 0.509, 12.3, 0.22, 0.7], "100 to 150": [7.5, 0.406, 11.3, 0.35, 1.5], "150 to 200": [8.3, 0.384, 11.5, 0.43, 3.0], "200 to 250": [8.6, 0.368, 11.0, 0.45, 4.7], "250 to 300": [8.5, 0.364, 10.3, 0.44, 8.3], "300 to 350": [7.8, 0.341, 8.4, 0.44, 7.3], "350 to 400": [7.0, 0.295, 6.1, 0.41, 7.3], "400 to 450": [6.8, 0.276, 5.2, 0.36, 9.5], "450 to 500": [6.5, 0.256, 4.2, 0.34, 8.9], "500 to 550": [5.4, 0.241, 3.0, 0.31, 8.3], "550 to 600": [5.0, 0.253, 2.7, 0.29, 10.2], "600 to 650": [4.7, 0.253, 2.3, 0.28, 10.3], "650 to 700": [4.2, 0.234, 1.7, 0.25, 9.0], "700 to 750": [2.0, 0.26, 0.8, 0.2, 2.5], "750 to 800": [2.0, 0.315, 0.8, 0.26, 2.7], "800 to 850": [2.2, 0.42, 1.1, 0.27, 2.0], "850 to 900": [2.3, 0.368, 0.9, 0.22, 1.5], "900 to 950": [1.8, 0.296, 0.5, 0.16, 1.4], "950 to 1000": [1.4, 0.176, 0.2, 0.09, 0.8]}}, "dielectric_response": {"method": "Perturbation theory in r²SCAN+rVV10 by our DFT code, on a shifted 2×2×2 mesh, with the ions' part from the harmonic modes at Γ. One soft mode can dominate that part in a cell, so these are medians over every cell.", "known_error": "These weren't themselves checked against measurements. In 356 oxide cells both constants were a median 2% above those of a method in VASP, whose static constant erred by about 25% against measured oxides. That one was 1.6 to 1.8 times too high for five of nine films with much La or Zr, and only 0.4 to 0.6 of the four highest measured constants, those of Nb₂O₅, SrTa₂O₆, LaLuO₃ and a bismuth borate.", "electronic_dielectric_constant": 4.92, "static_dielectric_constant": 25.6, "mean_born_charges_e": {"O": -2.59, "Ta": 6.51, "Ti": 5.13}}, "run_times": ["r²SCAN+rVV10 relaxation, perturbation theory with a field and Allen–Feldman sums in our DFT code, 6 runs (96 to 99 atoms): 435 to 608 s each on 16 vCPUs (AMD EPYC)."]}